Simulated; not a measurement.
{"formula": "Pb3GeO5", "space_group": "P2_1", "property": "point defect", "of": {"defect": "Cl on O's site", "site": ["O", "2a", 0.1248, 0.6936, 0.8933]}, "method": {"name": "DD-RSH-CAM supercell at one k-point, with the atoms held where r²SCAN left them after a search in PBEsol, and corrected for its size", "program": "VASP 6.6.1, with our DFT code for the band gap and the permittivities, and pydefect 0.10.1 for the correction", "known_error": "Seventeen donors' levels were 0.19 eV from measured ones on average, but the six deeper than 0.1 eV were 0.4 off and the worst 1.7."}, "notes": ["Only the nearest neighbours are listed, so longer bonds may be left out.", "The remaining notes are on the crystal's structure and ground state.", "The gap in r²SCAN is typically 20 to 30% too narrow, by our tests.", "With spin–orbit coupling a gap in r²SCAN is usually too narrow, so it needn't be nearer the real one than the gap without."], "caution": "Some of these results are doubtful; see the notes after them.", "values": {"host_band_gap_eV": 3.96, "stable_charges": [1, 0], "transition_levels": [{"charges": "+1/0", "above_valence_band_eV": 3.92, "below_conduction_band_eV": 0.03, "kind": "shallow donor"}]}, "structure": {"cell": {"a": 5.314, "b": 10.552, "c": 5.543, "beta": 93.17}, "sites": [["Pb", "2a", 0.0058, 0, 0.019], ["Pb", "2a", 0.0146, 0.7332, 0.4953], ["Pb", "2a", 0.476, 0.2487, 0.0526], ["Ge", "2a", 0.4758, 0.0082, 0.5536], ["O", "2a", 0.1248, 0.6936, 0.8933], ["O", "2a", 0.2, 0.5434, 0.4029], ["O", "2a", 0.3332, 0.0691, 0.8109], ["O", "2a", 0.3296, 0.0904, 0.3058], ["O", "2a", 0.4265, 0.8446, 0.5323]], "relaxed_in": "r²SCAN", "starting_structure": "a measured one from the Crystallography Open Database"}, "ground_state": {"method": "r²SCAN", "program": "our DFT code", "energy_above_hull_meV_per_atom": 0, "magnetic_order": "none"}, "notes_on_the_results": {"notes": ["Charges from +1 to −1 were calculated, in a supercell of 72 atoms whose images lie 11.1 Å apart. There, at one mean-value k-point, away from Γ, VASP relaxed twelve defect structures with PBEsol, and then, with r²SCAN, the best at each charge that the defect held. A relaxation stops, often at its first step in the second functional, once it is predicted to gain under 4 meV more in the first or 8 meV in the second, and that gain is counted. One that runs out of steps may have up to 50 meV left. The size correction (after Kumagai and Oba) uses a static permittivity of 12 to 28 by axis. Of three sites it is on the one that is lowest at a charge of +1, by 0.42 and 0.70 eV in PBEsol. Its other charges were started only there, and on another site its levels may differ. Of the five sites that O has, only three were calculated.", "VASP then ran DD-RSH-CAM on two of the defect's structures and on the perfect cell, with the atoms held. Those are the states that were stable in r²SCAN or might become so, and the hybrid hasn't tested any other charge. The valence-band top is the perfect cell's highest level, moved by r²SCAN's step from its k-point to the true top, and the gap of 4.0 eV is DD-RSH-CAM's by our DFT code. These values leave out spin–orbit coupling, which narrows the ground state's gap by 0.17 eV. DD-RSH-CAM's share of exact exchange falls from 100% at short range to 20% at long range, which is the inverse of the crystal's electronic permittivity, and is half way between at 0.4 Å.", "As the Fermi level rises through the gap, the defect's charge goes from +1 to 0. (+1/0) is shallow: no deeper state of its electron was found, and a hydrogen-like model with a calculated band mass of 0.8 free-electron masses binds it by roughly 0.033 eV. No negative state was found to be stable in the gap.", "Counting from the valence-band top, the study from r²SCAN's energies, in HSE06's gap of 3.3 eV, has (+1/0) shallow, about 0.033 eV from the conduction-band bottom by a hydrogen-like model.", "At a charge of +1, it has 6 Pb at 2.70 to 3.20 Å and 3 O at 2.95 to 3.26 Å, where O had 4 Pb at 2.20 to 3.28 Å and 3 O at 2.82 to 3.24 Å, and lies 0.4 Å off the site.", "In DD-RSH-CAM some of the charge is in a band at a charge of 0, so that state is left out.", "At a charge of −1 the extra electrons spread widely from each of the search's usual starting structures that settled in PBEsol, whose conduction band lies too low. So four distorted starting structures were relaxed again at a k-point where that band lies 0.26 eV higher. None gave a settled structure with those electrons localised in the gap. A DX centre isn't ruled out.", "These further numbers aren't settled. A state at a charge of 0 isn't counted, since some of the charge is in a band. If it is counted, then by DD-RSH-CAM's own states, at +1 and 0, (+1/0) lies 0.14 eV below the conduction-band bottom. The energy of so spread an electron depends on the cell. At its one k-point, the perfect crystal's lowest empty level lies 0.27 eV above the conduction-band bottom, and the electron gains up to 0.33 eV by exchange with itself.", "A shallow level's depth isn't the hybrid's own, since the model takes its mass and permittivity from the study in r²SCAN. In our tests on nine oxides of Zn, Cd or main-group metals, DD-RSH-CAM's gap was always wider than the measured one, by 0.7 eV on average. So this gap may be too wide, and levels may lie nearer one edge or both than is given.", "The remaining notes are on the crystal's structure and ground state.", "Learned potentials relaxed some other structures of this formula and put them higher, and DFT didn't calculate them, so one may still be lower."]}, "run_times": {"this_property": ["Our DFT code, r²SCAN DFPT permittivity and Born charges with their ground state (18 atoms, 48 k-points, further k-points of its own for the field's response): 50 s on 4 vCPUs (AMD EPYC 9R45).", "Our DFT code, RPA@r²SCAN dielectric matrix at one q-point with its ground state (18 atoms, 3 k-points, 1,295 empty bands, 150 eV screening cutoff): 83 s on 16 vCPUs (Intel Xeon).", "Our DFT code, DD-RSH-CAM single point (18 atoms, 45 k-points): 2.9 min on 16 vCPUs (AMD EPYC).", "Our DFT code, DD-RSH-CAM's screened stand-in single point with band energies (18 atoms, 45 k-points, bands at 2 k-points): 7.0 min on 16 vCPUs (Intel Xeon).", "Our DFT code, r²SCAN single point (18 atoms, 36 k-points): 20 s on 4 vCPUs (Intel Xeon 6975P-C).", "Our DFT code, HSE06 single point with band energies (18 atoms, 45 k-points, bands at 2 k-points): 2.7 min on 16 vCPUs (AMD EPYC).", "Our DFT code, r²SCAN single point with band energies (18 atoms, 64 k-points, bands at 4 k-points): 16 s on 4 vCPUs (AMD EPYC).", "Our DFT code, r²SCAN DFPT Γ-point phonons, permittivity and Born charges with their ground state (18 atoms, 48 k-points, further k-points of its own for the field's response): 83 s on 16 vCPUs (AMD EPYC).", "pydefect, finite-size charge corrections, 12 runs: 2 to 3 s each on 4 vCPUs (AMD EPYC), summing to 33 s.", "Its runs, timed or not, include those on the perfect crystal, and the semilocal search for the defect's structures."]}}